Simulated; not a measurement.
{"formula": "Rb6IBr5", "space_group": "C2/m", "property": "phonon spectrum", "method": {"name": "harmonic phonons by finite displacements in r²SCAN+rVV10", "program": "The DFT code for the forces and phonopy 4.13 for the interpolation, with our own scripts for the force constants and sums", "known_error": "In our tests of r²SCAN on insulators without moments, the highest optical frequency at Γ, without any longitudinal shift, was typically 1.3% from the measured one (91 crystals) and the entropy at 298 K 1.2% (62), with nine in ten within about 6 and 4%, but one soft polar mode was 30% too low."}, "notes": ["The force constants are from frozen waves at 6 distinct wavevectors, on a superlattice that is at least 16 Å across.", "The LO–TO splitting is from Born charges and ε∞ found by perturbation theory with r²SCAN.", "The optical frequencies at Γ are without the shift of the longitudinal modes.", "The sums over the modes are given whether or not the crystal survives to each temperature, and leave out anharmonicity and thermal expansion.", "An instability between the calculated wavevectors could be missed, as could a weak one to a uniform strain.", "The Debye temperature is that of a Debye spectrum with the same mean frequency, and can lie far from the usual one, which rests on the sound waves.", "The dispersion's lines are in the reciprocal axes of the conventional cell, and run from Γ up to the wave that doubles the primitive cell. A point with * is interpolated, which is least sure for the lowest branches, and can make a real mode imaginary. At ζ = 0 the longitudinal modes have their shift for that direction.", "Wavevectors q are in the reciprocal axes of the conventional cell. After ≡ comes the shortest equivalent one.", "The values leave out spin–orbit coupling.", "The remaining notes are on the crystal's structure and ground state.", "The gap of a halide in r²SCAN+rVV10 is typically 25 to 35% too narrow, by our tests.", "With spin–orbit coupling a gap in r²SCAN+rVV10 is usually too narrow, so it needn't be nearer the real one than the gap without."], "structure": {"cell": {"a": 8.484, "b": 14.69, "c": 8.481, "beta": 109.51}, "sites": [["Rb", "4i", 0.2596, 0, 0.7449], ["Rb", "8j", 0.2421, 0.3276, 0.7439], ["I", "2a", 0, 0, 0], ["Br", "2d", 0, 0.5, 0.5], ["Br", "4g", 0, 0.3328, 0], ["Br", "4h", 0, 0.1631, 0.5]], "relaxed_in": "r²SCAN+rVV10", "starting_structure": "a calculated one from the Alexandria database"}, "values": {"has_imaginary_modes": false, "highest_frequency_cm-1": 128, "optical_frequencies_at_gamma_cm-1": [43, 46, 47, 47, 51, 51, 52, 55, 65, 68, 68, 69, 70, 72, 72, 74, 76, 80, 82, 85, 85, 87, 88, 89, 90, 90, 91, 93, 96, 99, 100, 101, 108], "highest_longitudinal_frequency_at_gamma_cm-1": 128, "frequencies_at_zone_boundary_cm-1": {"q = (1, 0, 0) ≡ (0, 1, 0)": [23, 24, 28, 28, 46, 47, 48, 48, 51, 52, 54, 56, 56, 66, 67, 69, 70, 72, 73, 76, 78, 83, 85, 86, 88, 90, 90, 91, 92, 96, 97, 100, 101, 108, 108, 116], "q = (1/2, 1/2, 0)": [26, 27, 38, 41, 42, 42, 43, 46, 52, 55, 56, 59, 62, 62, 63, 64, 65, 68, 79, 80, 82, 84, 85, 86, 88, 88, 90, 91, 94, 96, 97, 99, 101, 101, 108, 115], "q = (1/2, 1/2, 1/2)": [28, 28, 32, 33, 33, 35, 36, 38, 52, 55, 57, 65, 66, 67, 68, 70, 71, 72, 73, 80, 83, 84, 86, 88, 88, 89, 89, 90, 93, 95, 96, 98, 100, 105, 108, 110], "q = (1, 0, 1/2) ≡ (0, 1, 1/2)": [30, 30, 32, 32, 42, 43, 44, 45, 46, 48, 53, 56, 59, 65, 72, 74, 77, 77, 78, 78, 79, 81, 85, 86, 88, 88, 92, 92, 93, 95, 99, 99, 99, 100, 105, 110], "q = (0, 0, 1/2)": [38, 38, 39, 39, 43, 44, 48, 48, 48, 50, 50, 52, 52, 56, 68, 72, 72, 74, 77, 78, 79, 79, 85, 85, 86, 86, 87, 91, 92, 95, 96, 100, 100, 103, 116, 121]}, "dispersion_cm-1": {"(ζ, 0, 0)": {"ζ = 0": [0, 0, 0, 43, 46, 47, 47, 51, 51, 52, 55, 65, 67, 68, 69, 70, 72, 72, 73, 76, 80, 82, 85, 85, 87, 89, 90, 90, 91, 93, 95, 96, 100, 101, 107, 127], "ζ = 1/2*": [30, 30, 38, 38, 43, 45, 45, 45, 47, 49, 52, 52, 56, 63, 70, 71, 76, 77, 78, 79, 79, 79, 85, 86, 86, 88, 89, 91, 94, 95, 96, 99, 100, 102, 106, 119], "ζ = 1": [23, 24, 28, 28, 46, 47, 48, 48, 51, 52, 54, 56, 56, 66, 67, 69, 70, 72, 73, 76, 78, 83, 85, 86, 88, 90, 90, 91, 92, 96, 97, 100, 101, 108, 108, 116]}, "(0, ζ, 0)": {"ζ = 0": [0, 0, 0, 43, 45, 47, 47, 51, 51, 52, 55, 65, 67, 68, 69, 70, 72, 72, 73, 76, 80, 82, 85, 85, 88, 88, 89, 90, 91, 93, 96, 96, 99, 100, 108, 127], "ζ = 1/2*": [11, 25, 29, 35, 36, 42, 44, 46, 52, 57, 57, 59, 61, 68, 69, 71, 72, 73, 73, 76, 77, 83, 84, 88, 89, 90, 90, 91, 92, 93, 96, 98, 100, 101, 108, 123], "ζ = 1": [23, 24, 28, 28, 46, 47, 48, 48, 51, 52, 54, 56, 56, 66, 67, 69, 70, 72, 73, 76, 78, 83, 85, 86, 88, 90, 90, 91, 92, 96, 97, 100, 101, 108, 108, 116]}, "(0, 0, ζ)": {"ζ = 0": [0, 0, 0, 43, 46, 47, 47, 51, 51, 52, 55, 65, 67, 68, 69, 70, 72, 72, 73, 76, 80, 82, 85, 85, 87, 88, 90, 90, 91, 93, 95, 96, 100, 101, 107, 127], "ζ = 1/4*": [20, 20, 25, 44, 45, 45, 49, 50, 51, 52, 53, 56, 57, 70, 70, 72, 72, 74, 76, 77, 77, 77, 82, 86, 88, 88, 90, 91, 91, 93, 96, 99, 101, 104, 109, 125], "ζ = 1/2": [38, 38, 39, 39, 43, 44, 48, 48, 48, 50, 50, 52, 52, 56, 68, 72, 72, 74, 77, 78, 79, 79, 85, 85, 86, 86, 87, 91, 92, 95, 96, 100, 100, 103, 116, 121]}}, "density_of_states": {"bin_width_cm-1": 10, "percent_of_modes": [0, 1, 4, 8, 10, 11, 10, 13, 18, 14, 9, 2, 1]}, "mean_frequency_cm-1": 71, "mean_frequency_by_element_cm-1": {"Rb": 72, "I": 61, "Br": 72}, "debye_temperature_of_the_mean_frequency_K": 137, "widest_gap_cm-1": 0, "zero_point_energy_meV_per_atom": 13.3, "vibrational_free_energy_meV_per_atom": {"50 K": 11, "100 K": 0, "200 K": -38, "298 K": -88, "600 K": -285, "1000 K": -608}, "vibrational_entropy_J_per_K_mol_atoms": {"50 K": 13.1, "100 K": 27.4, "200 K": 43.8, "298 K": 53.6, "600 K": 70.9, "1000 K": 83.6}, "isochoric_heat_capacity_J_per_K_mol_atoms": {"50 K": 17.6, "100 K": 22.7, "200 K": 24.3, "298 K": 24.7, "600 K": 24.9, "1000 K": 24.9}, "isochoric_specific_heat_at_298_K_J_per_g_K": 0.285, "mean_on_site_force_constant_N_per_m": {"Rb": 29, "I": 33, "Br": 27}, "rms_displacement_along_one_axis_at_298_K_Å": {"Rb": 0.18, "I": 0.179, "Br": 0.181}, "rms_displacement_along_one_axis_at_0_K_Å": {"Rb": 0.057, "I": 0.052, "Br": 0.059}, "rms_displacement_by_axis_at_298_K_Å": {"Rb": {"a": 0.179, "b": 0.18, "c": 0.179}, "I": {"a": 0.177, "b": 0.18, "c": 0.178}, "Br": {"a": 0.181, "b": 0.181, "c": 0.182}}}, "ground_state": {"method": "r²SCAN+rVV10", "program": "dft", "energy_above_hull_meV_per_atom": 7, "magnetic_order": "none"}, "notes_on_the_results": {"notes": ["The zone's boundary is listed only where a wave doubles the cell. The softest mode there has 44% of its kinetic energy on Rb, 28% on Br and 28% on I.", "The spectrum has no gap wider than 6 cm⁻¹."]}, "run_times": {"this_property": ["r²SCAN+rVV10 single point (12 atoms, 40 k-points): 18 s on 4 vCPUs (AMD EPYC).", "r²SCAN+rVV10 single point, 98 runs: from 12 s (12 atoms, 40 k-points) to 47 s (24 atoms, 20 k-points) on 16 vCPUs (Intel Xeon), summing to 40 min.", "r²SCAN DFPT permittivity and Born charges with their ground state (12 atoms, 3×3×3 k-mesh, further k-points of its own for the field's response): 19 s on 16 vCPUs (Intel Xeon).", "phonopy, phonon spectrum and thermal properties from given force constants (12 atoms): 2 s on 4 vCPUs (AMD EPYC).", "phonopy, phonon density of states from given force constants (12 atoms): 2 s on 4 vCPUs (AMD EPYC).", "phonopy, phonon dispersion from given force constants (12 atoms): 2 s on 4 vCPUs (AMD EPYC).", "Together these used 11 vCPU-hours."]}}